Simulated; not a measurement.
{"formula": "Ti2Sn(PO4)3", "space_group": "R-3c", "property": "refractive index and optical absorption", "method": {"name": "r²SCAN+U by independent particles, moved to HSE06's gap, without excitons, local fields, phonons or spin–orbit coupling", "program": "dft", "known_error": "We have no test on magnets, and in our tests on 54 other crystals with direct gaps over 1.2 eV, it missed the refractive index measured below the gap by 3% on average."}, "notes": ["Those differ slightly, which adds to the error of any difference between the runs, and can by itself fail a check.", "In a magnet one shift for all transitions is crude, and those within an ion's own shell, which colour many such crystals, are missing.", "HSE06 can hold up moments and open a false gap in a compound that is really a metal, as many with one d electron or a mixed valence are.", "The onsets share the error of HSE06's gap. In our tests on seven magnetic oxides of Ti or V, HSE06's gap was 0.9 to 2.2 eV wider than the measured one.", "Coordinates of k are in the reciprocal axes of the conventional cell.", "The remaining notes are on the crystal's structure and ground state.", "r²SCAN+U can choose the wrong magnetic order, or give one to a crystal that really has none.", "A U can give moments to a compound with one d electron that really has none, as it does the metal SrVO₃, and VO₂, whose ions really pair."], "caution": "Some of these results are doubtful; see the notes after them.", "values": {"refractive_index_at_long_wavelengths": 3.12, "electronic_permittivity": 9.74, "refractive_index_at_589_nm": 1.89, "refractive_index_at_589_nm_by_polarisation": {"across c": 1.96, "along c": 1.73}, "birefringence_at_long_wavelengths": 2.781, "birefringence_at_589_nm": 0.223, "abbe_number": null, "onset_of_direct_absorption_at_1_per_μm_eV": 0.41, "onset_above_band_gap_eV": 0.05, "onset_of_direct_absorption_at_10_per_μm_eV": 0.42, "direct_absorption_at_589_nm_per_μm": 0, "efficiency_of_an_ideal_solar_cell_0.5_μm_thick_by_direct_absorption_percent": 1.9}, "structure": {"cell": {"a": 8.596, "c": 22.45}, "sites": [["Ti", "12c", 0, 0, 0.149], ["Sn", "6b", 0, 0, 0], ["P", "18e", 0.2893, 0, 0.25], ["O", "36f", 0.0237, 0.2028, 0.1938], ["O", "36f", 0.0245, 0.19, 0.9112]], "relaxed_in": "r²SCAN+U (U = 1.4 eV on Ti)", "starting_structure": "a calculated one from the Materials Project"}, "ground_state": {"method": "r²SCAN+U", "program": "dft", "energy_above_hull_meV_per_atom": 24, "magnetic_order": "ferromagnetic", "kind_of_order_is_decided_in_this_method": false}, "notes_on_the_results": {"notes": ["Every transition is moved up by 0.19 eV, which makes the least direct gap 0.41 eV, as in HSE06. The band gap in HSE06 is 0.35 eV, and without phonons nothing is absorbed between the two.", "The transition across r²SCAN+U's least direct gap, at the zone-boundary point k = (0, 0.5, 1), is weak: its Kane energy 2|p|²/m is 0.07 eV, as a mean over polarisations (0.00 across c and 0.20 along c). No transition at that point up to 3.0 eV higher has a mean Kane energy of 1 eV. But absorption is strong just above that gap, so the transition across the least direct gap doesn't describe the edge.", "Some polarisation reaches 1 per μm at 0.41 eV, but from 1.71 to 2.56 eV none does, and only at 2.70 eV do they all. By axis, it is first reached at 2.56 eV across c and 0.41 eV along c. In between, the strongest absorption falls back to 0.00 per μm, at 1.95 eV.", "Up to 7 eV, the mean ε₂, smoothed, has 5 peaks, of which the lowest in energy and the most prominent are 16 at 0.5 eV, 0.28 at 2.8 eV, 5.0 at 5.0 eV and 2.4 at 5.8 eV.", "The mean index rises by 0.1629 from 656 to 486 nm, for an Abbe number of 5.4, which doesn't count, since the crystal absorbs at or near those wavelengths.", "Sunlight (AM1.5G) offers 67.7 mA/cm² above the band gap of 0.35 eV, of which a film 500 nm thick on a mirror, with no reflection at its front, absorbs 22.5 by direct transitions. With only the radiative loss of a perfect absorber with that gap, a film's efficiency would be 1.9%.", "Where absorption is strong near so narrow a direct gap, a small error in that gap changes the index greatly, even at long wavelengths. So the index, the permittivity and any birefringence may be far off.", "A weaker band lies below the main absorption, and the onset at 1 per μm may be either's.", "The remaining notes are on the crystal's structure and ground state.", "The magnetic order is undecided, since the lowest states are too close to rank with confidence."]}, "run_times": {"this_property": ["HSE06 single point with band energies, 2 runs (36 atoms, 16 k-points, spin-polarised): 85 s (bands at 3 k-points) and 1.7 min (bands at 7 k-points) on 16 vCPUs (AMD EPYC).", "PBEsol+U single point (36 atoms, 9 k-points, spin-polarised): 20 s on 4 vCPUs (AMD EPYC).", "PBEsol+U search for the lowest filling of the orbitals (36 atoms, 9 k-points, spin-polarised, light settings): 5.0 min on 4 vCPUs (AMD EPYC).", "PBEsol+U single point (36 atoms, 9 k-points, spin-polarised): 26 s on 4 vCPUs (AMD EPYC).", "HSE06 single point with band energies (36 atoms, 16 k-points, bands at 7 k-points, spin-polarised): 24 min on 16 vCPUs (AMD EPYC).", "r²SCAN+U single point with independent-particle optics, 2 runs (36 atoms, 128 k-points, spin-polarised): 55 s (1 k-point for the optics, 61 empty bands) and 21 min (124 empty bands) on 16 vCPUs (AMD EPYC).", "Together these used 13 vCPU-hours."]}}